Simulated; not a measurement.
{"formula": "VWO4", "space_group": "P-1", "property": "a calculation that gave no result", "of": {"calculation": "spin-polarised G₀W₀", "settings": {"start": "r²SCAN"}}, "method": {"name": "spin-polarised G₀W₀, for the crystal as relaxed in r²SCAN+U (U = 1 eV on V and 3 eV on W)", "program": "VASP 6.6.1"}, "notes": ["The remaining notes are on the crystal's structure and ground state.", "The gap in r²SCAN+U may be too narrow, but a U on Mo or W can also open a gap in a crystal that is really a metal.", "The magnetic orders were compared without spin–orbit coupling, which is strong on W, and can change which is lowest.", "r²SCAN+U can choose the wrong magnetic order, or give one to a crystal that really has none."], "caution": "The crystal's structure or ground state is in some doubt; see the notes after the results.", "structure": {"cell": {"a": 4.61, "b": 5.147, "c": 5.496, "alpha": 88.43, "beta": 90.14, "gamma": 89.74}, "sites": [["V", "2i", -0.0075, 0.2546, 0.1525], ["W", "2i", 0.4984, 0.7566, 0.3334], ["O", "2i", 0.2255, 0.5899, 0.1257], ["O", "2i", 0.2298, 0.0967, 0.8717], ["O", "2i", 0.2743, 0.0787, 0.3769], ["O", "2i", 0.2853, 0.5924, 0.621]], "relaxed_in": "r²SCAN+U (U = 1 eV on V and 3 eV on W)", "starting_structure": "a calculated one from the Open Quantum Materials Database"}, "ground_state": {"method": "r²SCAN+U", "program": "our DFT code", "energy_above_hull_meV_per_atom": 35, "magnetic_order": "antiferromagnetic"}, "notes_on_the_results": {"notes": ["In VASP the d electrons didn't stay in the orbitals that they fill in the ground state.", "The remaining notes are on the crystal's structure and ground state.", "The crystal lies 35 meV per atom above another structure of this formula, one built by analogy with a form of CrWO₄, in space group Cmmm.", "A U works against bonds between atoms of Mo or W, and favours moments in their place. In this crystal, atoms of Mo or W have moments, and their polyhedra share edges or faces. Not all such neighbours really bond. But if these do, their moments, their couplings and the gap may be false, and a form with shorter bonds may be more stable. An oxide may also seem much more stable than it is: of 36 with such moments, the U lowered the energy above the hull in 28, and by over 100 meV per atom in 11."]}, "run_times": {"this_calculation": ["VASP, G₀W₀@r²SCAN quasiparticle energies with ground states in r²SCAN+U and r²SCAN (24 atoms, 2×2×2 k-mesh, 704 bands, 100 eV screening cutoff, spin-polarised): 18 min on 32 vCPUs (Intel Xeon)."]}}